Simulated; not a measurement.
{"property": "core-level binding energies and their shifts (XPS)", "surface": "hydroxylated anatase TiO₂(001), with 4.7 terminal OH per nm²", "species": "What this step leaves on the surface.", "step": "Surface group's replacement, on hydroxylated anatase TiO₂(001), with 4.7 terminal OH per nm²: CF₃COOH replaces a surface OH with O₂CCF₃, releasing H₂O", "equation": "OH* + CF₃COOH → O₂CCF₃* + H₂O", "notation": "A star marks what is bound to the surface.", "molecules": ["CF₃COOH, trifluoroacetic acid", "H₂O, water"], "structure_from": "r²SCAN+rVV10 in our DFT code relaxed it, after a search with a learned potential. In that functional the step's energy is -0.13 eV, where a negative one is downhill. That doesn't show that the step occurs, and the product may have lower forms.", "series": ["Core levels after a step on several surfaces: CF₃COOH replaces a surface OH with O₂CCF₃, releasing H₂O, changing the surface", "Core levels after a step on hydroxylated anatase TiO₂(001), with 4.7 terminal OH per nm²: HY replaces a surface OH with Y, releasing H₂O, changing the molecule HY"], "slab": "The slab was cut from the bulk crystal, with 4 trilayers, of which the lowest 2 are held. Split water has opened every third row of its Ti–O–Ti bridges, at places that were sought with the learned potential PET-MAD and ranked in r²SCAN+rVV10. Its back has the same ending, which is held too. Here its cell has 79 O, 36 Ti, 11 H, 2 C and 3 F in all, on 1.28 nm², which makes 0.78 of the added species per nm². The spacing of the opened rows is this cell's, and the slab leaves out the real clean face's reconstruction. One OH in six gives no hydrogen bond.", "definition": "A binding energy is the energy that takes one electron out of that atom's core shell, with the other electrons relaxed and the nuclei held, as in the main line of an X-ray photoelectron spectrum (XPS). It counts from the clean face's vacuum level, with the substrate's own lines held where they are on the clean face, as spectra are aligned in practice. A measured spectrum counts from the sample's Fermi level, and so lies several eV lower, so it's the distances between the lines here, the substrate's included, that compare with one. A shift is this line less the other, so that a positive one is a higher binding energy. Its initial-state part is the change in the depth of the shell's Kohn–Sham level without a hole, and its final-state part is the rest, which is negative where the hole is better screened. Satellites, multiplets and vibrations are left out.", "method": "Plane-wave PAW DFT in VASP 6.6.1, in r²SCAN, HSE06 and PBEsol, all on that one structure, with a cutoff of 450 eV, real-space projectors, Gaussian smearing of 0.05 eV, a shifted 2×2 mesh, and the Coulomb kernel cut off across the vacuum. The PAW files are O, Ti_sv, H, C and F. Each energy is the difference of two self-consistent total energies, with and without the hole (ΔSCF). The hole is spherical and has no spin, and the rest of the core is frozen. The runs have no spin. The electron leaves the slab. Our own classical correction turns the thin slab, with a hole in every cell, into a thick solid with one hole. It treats the hole as a charge in a layered dielectric (after Komsa and Pasquarello, Phys. Rev. Lett. 110, 095505, 2013), whose permittivity is the slab's own answer to a field in r²SCAN. With a hole the bands' fillings are held, with few or no empty bands, so VASP's warnings of too few bands and of their order are expected. The energy is minimised until a step gains under 3 meV, or for at most 16 steps (twice, if those still gain over 30), in PBEsol from the ground state's orbitals, and then in each other functional from the last one's. That aims at the state which grows out of the ground state, though where the hole pulls an empty level down, electrons can drift into it. HSE06 took one point of that mesh, plus r²SCAN's change from there to the whole mesh. Charges are Bader's, from critic2, and count the hole's own. They're only a rough guide to a shift, since a hole makes its atom's basin swell, and the border between two atoms of one element moves easily. So a species' gain of Bader electrons overstates what the hole draws from the slab, most of all where its atom is bonded to the surface. A bond here is a distance within about 0.4 Å of the sum of two covalent radii.", "scale": "The calculation gives only differences, so each functional is made to match one measured line of each element, which no shift depends on: O 1s at 539.9 eV in H2O gas (as given by Ozaki et al., 2016); F 1s at 694.31 eV in HF gas (as given by Beach, 1985); C 1s at 290.84 eV in CH4 gas (as given by Wang and Chong, 2025); Ti 2p3/2 at 453.8 eV from the Fermi level in titanium (as given by the X-Ray Data Booklet), with HSE06 made to match r²SCAN on TiCl4 gas instead. ", "known_errors": "Our lab check was on OH, water and small molecules on oxides, half of them on TiO₂. r²SCAN missed 14 measured shifts between two lines of one element in one sample by 0.30 eV on average, or 11% of their mean size (HSE06 by 0.31 eV and PBEsol by 0.29 eV), and by 1.1 at most, and had the right sign in 14 of the 14 of 0.2 eV or more. It missed 4 distances between lines of unlike elements by 0.34 eV on average, or 0.16% (HSE06 by 0.26 eV and PBEsol by 0.53 eV), and by 0.5 at most. That met our own marks. It had no case like this one, with such a species on this sort of substrate, so these values' errors may be larger. A transition metal's own line in a compound is less sure: r²SCAN missed 6 measured shifts of Ti, Cr, Fe and Co between gases by 0.45 eV on average, or 18% (HSE06 by 0.30 eV). The scale of Ti is set in a metallic crystal, and carries over to other materials less well. On such scales r²SCAN's binding energies of gases were off from measurements by -0.1 to +0.1 eV for Sn, -1.2 to -0.3 eV for Ti, -1.1 to -0.3 eV for Cr, +0.3 to +0.4 eV for Fe and +0.2 to +0.9 eV for Co (at most 0.3%), and no other element was tested. A distance between such a line and another element's has that error too, and shifts between like compounds should be surer. On the molecules by which we chose the PAW files, r²SCAN's shifts differed on average from those of all-electron PySCF, whose whole core relaxes, by 0.03 eV for O (2%; 8 molecules; 0.05 eV in the final-state part alone), 0.03 eV for F (3%; 8 molecules; 0.01 eV in the final-state part alone), 0.05 eV for C (1%; 10 molecules; 0.03 eV in the final-state part alone) and 0.09 eV for Ti (3%; 3 molecules; 0.10 eV in the final-state part alone). In tests on a few insulators and semiconductors, a line moved by 0.03 eV on average and 0.16 at most with the holes twice as far apart, at the same coverage (21 holes, in PBEsol); by 0.03 eV on average and 0.10 at most with a thicker slab (9 holes, in PBEsol); by 0.01 eV on average and 0.08 at most with a finer k-mesh (15 holes, in PBEsol); by 0.03 eV on average and 0.13 at most with a cutoff of 600 eV and exact projectors (9 holes, in r²SCAN). Between our thin slabs of one compound, the distance of the substrate's own lines from each other varies by up to about 0.4 eV (0.7 in SrTiO₃). No shift of a surface species from a free molecule was checked against measurements, and such a one also has the error of the face's vacuum level. The lines are for this coverage, and include the field of the species in the other cells. In three PBEsol tests outside metals, a quarter of the coverage moved a line by 0.14 to 0.37 eV, or 14 to 27% of the species' change to the vacuum level. A line also depends on its structure: bonds 0.02 Å shorter moved one molecule's Hf 4f by 0.22 eV.", "substrate": {"about": "Its own lines are of a hole on one atom near the clean slab's middle, which is only 5 Å under its outermost atoms, moved by their initial-state shifts to the mean of that element's atoms there.", "binding_energy_eV": {"Ti 2p3/2": {"r²SCAN": 463.5, "HSE06": 463.84, "PBEsol": 463.03}, "O 1s": {"r²SCAN": 535.65, "HSE06": 535.76, "PBEsol": 535.69}}, "standard_deviation_of_those_atoms'_levels_in_r²SCAN_eV": {"Ti": 0.06, "O": 0.12}, "electronic_permittivity_in_the_slab's_middle_in_r²SCAN": 5.6, "change_of_the_vacuum_level_from_the_clean_face's_in_r²SCAN_eV": 0.36}, "lines": [{"line": "O 1s", "atom": "O1", "which_is": "O in C2F3O2, bonded to C, and to Ti of the surface", "atoms_like_it_with_itself": 1, "bond_lengths_ang": {"C": [1.29], "surface Ti": [1.89]}, "height_over_the_clean_face's_outermost_heavy_atom_ang": 0.2, "binding_energy_eV": {"r²SCAN": 537.75, "HSE06": 537.78, "PBEsol": 537.73}, "shifts": [{"from": "the substrate's own line", "eV": {"r²SCAN": 2.09, "HSE06": 2.02, "PBEsol": 2.04}, "initial-state_part_in_r²SCAN_eV": 0.72, "final-state_part_in_r²SCAN_eV": 1.37}, {"from": "free CF3COOH's O bonded to C", "eV": {"r²SCAN": -1.72, "HSE06": -1.72, "PBEsol": -1.75}, "initial-state_part_in_r²SCAN_eV": 0.52, "final-state_part_in_r²SCAN_eV": -2.24}], "in_r²SCAN": {"bader_charge_without_and_with_the_hole_e": [-1.21, -0.71], "species'_gain_of_bader_electrons_with_the_hole": 0.26, "correction_for_the_hole's_images_already_included_eV": 2.62}}, {"line": "F 1s", "atom": "F2", "which_is": "F in C2F3O2, bonded to C", "atoms_like_it_with_itself": 3, "bond_lengths_ang": {"C": [1.33]}, "height_over_the_clean_face's_outermost_heavy_atom_ang": 2.8, "binding_energy_eV": {"r²SCAN": 693.37, "HSE06": 693.43, "PBEsol": 693.3}, "shifts": [{"from": "free CF3COOH's F bonded to C", "eV": {"r²SCAN": -1.21, "HSE06": -1.19, "PBEsol": -1.23}, "initial-state_part_in_r²SCAN_eV": -0.13, "final-state_part_in_r²SCAN_eV": -1.08}], "in_r²SCAN": {"bader_charge_without_and_with_the_hole_e": [-0.66, 0.08], "species'_gain_of_bader_electrons_with_the_hole": 0.13, "correction_for_the_hole's_images_already_included_eV": 3.02}}, {"line": "C 1s", "atom": "C3", "which_is": "C in C2F3O2, bonded to 2 O and C", "atoms_like_it_with_itself": 1, "bond_lengths_ang": {"O": [1.21, 1.29], "C": [1.55]}, "height_over_the_clean_face's_outermost_heavy_atom_ang": 1.2, "doubt": "Its energy was slow to settle, probably as electrons drifted into a level that the hole pulls down. So every functional's value may include some or all of that transfer, and a measured line may be split, or lie higher. ", "binding_energy_eV": {"r²SCAN": 294.55, "HSE06": 294.89, "PBEsol": 294.34}, "shifts": [{"from": "free CF3COOH's C bonded to 2 O and C", "eV": {"r²SCAN": -1.85, "HSE06": -1.76, "PBEsol": -1.9}, "initial-state_part_in_r²SCAN_eV": 0.03, "final-state_part_in_r²SCAN_eV": -1.88}], "in_r²SCAN": {"bader_charge_without_and_with_the_hole_e": [1.77, 0.61], "species'_gain_of_bader_electrons_with_the_hole": 0.26, "correction_for_the_hole's_images_already_included_eV": 2.72}}, {"line": "O 1s", "atom": "O4", "which_is": "O in C2F3O2, bonded to C", "atoms_like_it_with_itself": 1, "bond_lengths_ang": {"C": [1.21]}, "hydrogen_bonds": ["accepted from O, 1.62 Å from the H"], "height_over_the_clean_face's_outermost_heavy_atom_ang": 1.5, "binding_energy_eV": {"r²SCAN": 537.61, "HSE06": 537.63, "PBEsol": 537.61}, "shifts": [{"from": "the substrate's own line", "eV": {"r²SCAN": 1.95, "HSE06": 1.88, "PBEsol": 1.93}, "initial-state_part_in_r²SCAN_eV": 0.26, "final-state_part_in_r²SCAN_eV": 1.69}, {"from": "free CF3COOH's O bonded to C", "eV": {"r²SCAN": -1.86, "HSE06": -1.86, "PBEsol": -1.87}, "initial-state_part_in_r²SCAN_eV": 0.06, "final-state_part_in_r²SCAN_eV": -1.92}], "in_r²SCAN": {"bader_charge_without_and_with_the_hole_e": [-1.15, -0.67], "species'_gain_of_bader_electrons_with_the_hole": 0.23, "correction_for_the_hole's_images_already_included_eV": 2.74}}, {"line": "C 1s", "atom": "C5", "which_is": "C in C2F3O2, bonded to 3 F and C", "atoms_like_it_with_itself": 1, "bond_lengths_ang": {"F": [1.33, 1.34, 1.34], "C": [1.55]}, "height_over_the_clean_face's_outermost_heavy_atom_ang": 2.0, "binding_energy_eV": {"r²SCAN": 297.6, "HSE06": 297.89, "PBEsol": 297.36}, "shifts": [{"from": "free CF3COOH's C bonded to 3 F and C", "eV": {"r²SCAN": -1.53, "HSE06": -1.49, "PBEsol": -1.56}, "initial-state_part_in_r²SCAN_eV": -0.18, "final-state_part_in_r²SCAN_eV": -1.35}], "in_r²SCAN": {"bader_charge_without_and_with_the_hole_e": [1.9, 0.93], "species'_gain_of_bader_electrons_with_the_hole": 0.16, "correction_for_the_hole's_images_already_included_eV": 2.91}}, {"line": "Ti 2p3/2", "atom": "Ti6", "which_is": "surface Ti bonded to 4 O, and to O of the species", "atoms_like_it_with_itself": 1, "bond_lengths_ang": {"O": [1.75, 1.92, 1.97, 1.99], "species O": [1.89]}, "height_over_the_clean_face's_outermost_heavy_atom_ang": -1.5, "binding_energy_eV": {"r²SCAN": 463.43, "HSE06": 463.73, "PBEsol": 462.98}, "shifts": [{"from": "the substrate's own line", "eV": {"r²SCAN": -0.07, "HSE06": -0.11, "PBEsol": -0.05}, "initial-state_part_in_r²SCAN_eV": -0.27, "final-state_part_in_r²SCAN_eV": 0.2}], "in_r²SCAN": {"bader_charge_without_and_with_the_hole_e": [2.3, 2.09], "correction_for_the_hole's_images_already_included_eV": 2.36}}], "agreement_of_the_functionals": {"shifts_whose_sign_they_agree_on": 7, "shifts_whose_sign_they_disagree_on": 0, "other_shifts_within_0.1_eV_of_zero_in_one_or_more": 1, "their_mean_span": "0.06 eV, or 4% of the shifts' mean size"}, "clean_face's_top_atoms'_binding_energies_in_r²SCAN_eV": ["O bonded to H and Ti, 0.1 Å deep: 536.17", "O bonded to H and Ti, 0.1 Å deep: 536.97", "Ti bonded to 5 O, 1.7 Å deep: 463.21", "O bonded to 2 Ti, 0.9 Å deep: 535.73", "O bonded to 3 Ti, 1.9 Å deep: 535.79", "O bonded to 3 Ti, 3.5 Å deep: 535.63"], "structure": {"about": "In Å, with z along the outward normal. The atoms with lines are numbered, and the rest of the species and the slab's nearest atoms follow.", "cell_ang": [[11.325, 0.0, 0.0], [0.0, 11.325, 0.0], [0.0, 0.0, 24.0]], "atoms": ["O1 0.00 0.00 0.00", "F2 -2.33 0.42 2.57", "C3 -0.73 -0.37 1.00", "O4 -0.93 -1.51 1.35", "C5 -1.31 0.81 1.83", "Ti6 0.18 0.79 -1.71", "F -0.34 1.27 2.64", "F -1.70 1.82 1.04", "H -0.07 -2.37 0.28", "O 0.19 2.48 -1.23", "O 2.03 0.46 -2.09", "O -1.72 0.49 -2.11", "O 0.16 0.46 -3.67", "O 0.51 -2.71 -0.46", "O -3.60 2.51 -1.14", "H -4.39 0.00 0.45", "H -3.56 -1.77 -0.18", "O -3.68 -0.20 -0.18", "Ti 2.06 0.36 -4.10", "Ti -1.73 0.38 -4.11", "O -3.56 -2.76 -0.30", "Ti 0.16 4.19 -1.91", "Ti -3.60 0.84 -1.71"]}, "run_times": ["the ground state of a slab in VASP, in PBEsol and then r²SCAN, with its answer to a field (131 atoms): 1,336 s on 16 vCPUs (AMD EPYC).", "the ground state of a slab in VASP, in PBEsol and then r²SCAN and then HSE06 (131 atoms): 5,093 s on 16 vCPUs (AMD EPYC).", "a core hole of a slab in VASP, in PBEsol and then r²SCAN, 6 runs (131 atoms): 583 to 1,321 s each on 16 vCPUs (AMD EPYC, Intel Xeon).", "a core hole of a slab in VASP, in PBEsol and then r²SCAN and then HSE06, 6 runs (131 atoms): 2,191 to 2,633 s each on 16 vCPUs (AMD EPYC, Intel Xeon)."]}